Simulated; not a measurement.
{"property": "core-level binding energies and their shifts (XPS)", "surface": "amorphous InGaZnO₄ with 6.9 OH per nm²", "species": "In(NMe2)3 (tris(dimethylamido)indium), adsorbed whole. Its In is bonded to 1 O of the surface; 2 of its N are each bonded to 1 Ga of the surface. It accepts 1 hydrogen bond.", "structure_from": "r²SCAN+rVV10 in our DFT code relaxed it, after a search with a learned potential. It's the lowest structure found in which the adsorbate stays whole, and its reactions, which may lead lower, weren't searched for. In that functional it lies at -3.42 eV from the clean slab and the free adsorbate.", "series": ["Core levels after adsorption of compounds of In on amorphous InGaZnO₄ with 6.9 OH per nm², changing the ligands"], "slab": "The slab was cut from a glass that the learned potential PET-MAD-S 1.6 quenched from the melt, and that r²SCAN+rVV10 relaxed to zero stress. Its lower part is held, and carries three split water molecules. That potential placed the water, and annealed the slab, and r²SCAN+rVV10 then chose among several forms. Here its cell has 55 O, 12 Zn, 13 In, 12 Ga, 32 H, 6 C and 3 N in all, on 1.16 nm², which makes 0.86 of the added species per nm². This is one patch of 1.2 nm² of one glass, whose sites differ from each other and from other patches'. The clean face is metastable, as a rearranged form of a slab of 105 atoms lies about 0.4 eV lower in r²SCAN+rVV10.", "definition": "A binding energy is the energy that takes one electron out of that atom's core shell, with the other electrons relaxed and the nuclei held, as in the main line of an X-ray photoelectron spectrum (XPS). It counts from the clean face's vacuum level, with the substrate's own lines held where they are on the clean face, as spectra are aligned in practice. A measured spectrum counts from the sample's Fermi level, and so lies several eV lower, so it's the distances between the lines here, the substrate's included, that compare with one. A shift is this line less the other, so that a positive one is a higher binding energy. Its initial-state part is the change in the depth of the shell's Kohn–Sham level without a hole, and its final-state part is the rest, which is negative where the hole is better screened. Satellites, multiplets and vibrations are left out.", "method": "Plane-wave PAW DFT in VASP 6.6.1, in r²SCAN, HSE06 and PBEsol, all on that one structure, with a cutoff of 450 eV, real-space projectors, Gaussian smearing of 0.05 eV, the Γ point, and the Coulomb kernel cut off across the vacuum. The PAW files are O, Zn, In_d, Ga_d, H, C and N_GW. Each energy is the difference of two self-consistent total energies, with and without the hole (ΔSCF). The hole is spherical and has no spin, and the rest of the core is frozen. The runs have no spin. The electron leaves the slab. Our own classical correction turns the thin slab, with a hole in every cell, into a thick solid with one hole. It treats the hole as a charge in a layered dielectric (after Komsa and Pasquarello, Phys. Rev. Lett. 110, 095505, 2013), whose permittivity is the slab's own answer to a field in r²SCAN. With a hole the bands' fillings are held, with few or no empty bands, so VASP's warnings of too few bands and of their order are expected. The energy is minimised until a step gains under 3 meV, or for at most 16 steps (twice, if those still gain over 30), in PBEsol from the ground state's orbitals, and then in each other functional from the last one's. That aims at the state which grows out of the ground state, though where the hole pulls an empty level down, electrons can drift into it. Charges are Bader's, from critic2, and count the hole's own. They're only a rough guide to a shift, since a hole makes its atom's basin swell, and the border between two atoms of one element moves easily. So a species' gain of Bader electrons overstates what the hole draws from the slab, most of all where its atom is bonded to the surface. A bond here is a distance within about 0.4 Å of the sum of two covalent radii.", "scale": "The calculation gives only differences, so each functional is made to match one measured line of each element, which no shift depends on: In 3d5/2 at 443.9 eV from the Fermi level in indium (as given by the X-Ray Data Booklet), with HSE06 made to match r²SCAN on InMe3 gas instead; N 1s at 405.52 eV in NH3 gas (as given by Jana and Herbert, 2023); C 1s at 290.84 eV in CH4 gas (as given by Wang and Chong, 2025); O 1s at 539.9 eV in H2O gas (as given by Ozaki et al., 2016); Ga 2p3/2 at 1116.4 eV from the Fermi level in gallium (as given by the X-Ray Data Booklet), with HSE06 made to match r²SCAN on GaMe3 gas instead; Zn 2p3/2 at 1021.8 eV from the Fermi level in zinc (as given by the X-Ray Data Booklet), with HSE06 made to match r²SCAN on ZnMe2 gas instead. ", "known_errors": "Our lab check was on OH, water and small molecules on oxides, half of them on TiO₂. r²SCAN missed 14 measured shifts between two lines of one element in one sample by 0.30 eV on average, or 11% of their mean size (HSE06 by 0.31 eV and PBEsol by 0.29 eV), and by 1.1 at most, and had the right sign in 14 of the 14 of 0.2 eV or more. It missed 4 distances between lines of unlike elements by 0.34 eV on average, or 0.16% (HSE06 by 0.26 eV and PBEsol by 0.53 eV), and by 0.5 at most. That met our own marks. It had no case like this one, with such a species on this sort of substrate, so these values' errors may be larger. The scale of In, Ga and Zn is set in a metallic crystal, and carries over to other materials less well. On such scales r²SCAN's binding energies of gases were off from measurements by -0.1 to +0.1 eV for Sn, -1.2 to -0.3 eV for Ti, -1.1 to -0.3 eV for Cr, +0.3 to +0.4 eV for Fe and +0.2 to +0.9 eV for Co (at most 0.3%), and no other element was tested. A distance between such a line and another element's has that error too, and shifts between like compounds should be surer. On the molecules by which we chose the PAW files, r²SCAN's shifts differed on average from those of all-electron PySCF, whose whole core relaxes, by 0.04 eV for In (2%; 3 molecules; 0.08 eV in the final-state part alone), 0.04 eV for N (1%; 8 molecules; 0.02 eV in the final-state part alone), 0.05 eV for C (1%; 10 molecules; 0.03 eV in the final-state part alone), 0.03 eV for O (2%; 8 molecules; 0.05 eV in the final-state part alone), 0.04 eV for Ga (2%; 4 molecules; 0.29 eV in the final-state part alone) and 0.14 eV for Zn (6%; 3 molecules; 0.29 eV in the final-state part alone). In tests on a few insulators and semiconductors, a line moved by 0.03 eV on average and 0.16 at most with the holes twice as far apart, at the same coverage (21 holes, in PBEsol); by 0.03 eV on average and 0.10 at most with a thicker slab (9 holes, in PBEsol); by 0.01 eV on average and 0.08 at most with a finer k-mesh (15 holes, in PBEsol); by 0.03 eV on average and 0.13 at most with a cutoff of 600 eV and exact projectors (9 holes, in r²SCAN). Between our thin slabs of one compound, the distance of the substrate's own lines from each other varies by up to about 0.4 eV (0.7 in SrTiO₃). No shift of a surface species from a free molecule was checked against measurements, and such a one also has the error of the face's vacuum level. The lines are for this coverage, and include the field of the species in the other cells. In three PBEsol tests outside metals, a quarter of the coverage moved a line by 0.14 to 0.37 eV, or 14 to 27% of the species' change to the vacuum level. A line also depends on its structure: bonds 0.02 Å shorter moved one molecule's Hf 4f by 0.22 eV.", "substrate": {"about": "Its own lines are of a hole on one atom near the clean slab's middle, which is only 5 Å under its outermost atoms, moved by their initial-state shifts to the mean of that element's atoms there.", "binding_energy_eV": {"In 3d5/2": {"r²SCAN": 448.97, "HSE06": 449.05, "PBEsol": 448.82}, "Ga 2p3/2": {"r²SCAN": 1121.72, "HSE06": 1121.84, "PBEsol": 1121.49}, "Zn 2p3/2": {"r²SCAN": 1025.85, "HSE06": 1025.97, "PBEsol": 1025.75}, "O 1s": {"r²SCAN": 534.55, "HSE06": 534.54, "PBEsol": 534.64}}, "standard_deviation_of_those_atoms'_levels_in_r²SCAN_eV": {"In": 0.35, "Ga": 0.36, "Zn": 0.21, "O": 0.43}, "electronic_permittivity_in_the_slab's_middle_in_r²SCAN": 4.0, "change_of_the_vacuum_level_from_the_clean_face's_in_r²SCAN_eV": -0.98}, "lines": [{"line": "In 3d5/2", "atom": "In1", "which_is": "In in In(NMe2)3, bonded to 3 N, and to O of the surface", "atoms_like_it_with_itself": 1, "bond_lengths_ang": {"N": [2.09, 2.14, 2.22], "surface O": [2.09]}, "height_over_the_clean_face's_outermost_heavy_atom_ang": 0.1, "binding_energy_eV": {"r²SCAN": 450.16, "HSE06": 450.28, "PBEsol": 449.98}, "shifts": [{"from": "the substrate's own line", "eV": {"r²SCAN": 1.18, "HSE06": 1.23, "PBEsol": 1.16}, "initial-state_part_in_r²SCAN_eV": 1.19, "final-state_part_in_r²SCAN_eV": -0.01}, {"from": "free In(NMe2)3's In bonded to 3 N", "eV": {"r²SCAN": 0.06, "HSE06": 0.06, "PBEsol": -0.09}, "initial-state_part_in_r²SCAN_eV": 1.02, "final-state_part_in_r²SCAN_eV": -0.96}], "in_r²SCAN": {"bader_charge_without_and_with_the_hole_e": [1.64, 2.0], "species'_gain_of_bader_electrons_with_the_hole": 0.23, "correction_for_the_hole's_images_already_included_eV": 2.9}}, {"line": "N 1s", "atom": "N2", "which_is": "N in In(NMe2)3, bonded to 2 C and In, and to Ga of the surface", "atoms_like_it_with_itself": 2, "bond_lengths_ang": {"C": [1.46, 1.48], "In": [2.22], "surface Ga": [2.02]}, "height_over_the_clean_face's_outermost_heavy_atom_ang": 0.9, "binding_energy_eV": {"r²SCAN": 403.9, "HSE06": 404.02, "PBEsol": 403.99}, "shifts": [{"from": "free In(NMe2)3's N bonded to 2 C and In", "eV": {"r²SCAN": 0.67, "HSE06": 0.75, "PBEsol": 0.58}, "initial-state_part_in_r²SCAN_eV": 1.62, "final-state_part_in_r²SCAN_eV": -0.95}], "in_r²SCAN": {"bader_charge_without_and_with_the_hole_e": [-1.26, -1.2], "species'_gain_of_bader_electrons_with_the_hole": 0.25, "correction_for_the_hole's_images_already_included_eV": 2.99}}, {"line": "C 1s", "atom": "C3", "which_is": "C in In(NMe2)3, bonded to 3 H and N", "atoms_like_it_with_itself": 6, "bond_lengths_ang": {"H": [1.09, 1.09, 1.1], "N": [1.47]}, "height_over_the_clean_face's_outermost_heavy_atom_ang": 0.1, "binding_energy_eV": {"r²SCAN": 290.65, "HSE06": 290.74, "PBEsol": 290.51}, "shifts": [{"from": "free In(NMe2)3's C bonded to 3 H and N", "eV": {"r²SCAN": -0.3, "HSE06": -0.23, "PBEsol": -0.44}, "initial-state_part_in_r²SCAN_eV": 0.92, "final-state_part_in_r²SCAN_eV": -1.22}], "in_r²SCAN": {"bader_charge_without_and_with_the_hole_e": [0.31, -0.78], "species'_gain_of_bader_electrons_with_the_hole": 0.15, "range_of_the_like_atoms'_initial-state_shifts_from_this_one_eV": [-0.36, 0.14], "correction_for_the_hole's_images_already_included_eV": 2.87}}, {"line": "N 1s", "atom": "N4", "which_is": "N in In(NMe2)3, bonded to 2 C and In", "atoms_like_it_with_itself": 1, "bond_lengths_ang": {"C": [1.46, 1.47], "In": [2.09]}, "hydrogen_bonds": ["accepted from O, 1.60 Å from the H"], "height_over_the_clean_face's_outermost_heavy_atom_ang": 0.6, "binding_energy_eV": {"r²SCAN": 403.5, "HSE06": 403.61, "PBEsol": 403.61}, "shifts": [{"from": "free In(NMe2)3's N bonded to 2 C and In", "eV": {"r²SCAN": 0.27, "HSE06": 0.33, "PBEsol": 0.2}, "initial-state_part_in_r²SCAN_eV": 1.21, "final-state_part_in_r²SCAN_eV": -0.94}], "in_r²SCAN": {"bader_charge_without_and_with_the_hole_e": [-1.23, -1.17], "species'_gain_of_bader_electrons_with_the_hole": 0.21, "correction_for_the_hole's_images_already_included_eV": 2.97}}, {"line": "O 1s", "atom": "O5", "which_is": "surface O bonded to H and Ga, and to In of the species", "atoms_like_it_with_itself": 1, "bond_lengths_ang": {"H": [0.98], "Ga": [2.02], "species In": [2.09]}, "hydrogen_bonds": ["donated to O, 1.96 Å from the H"], "height_over_the_clean_face's_outermost_heavy_atom_ang": -1.5, "binding_energy_eV": {"r²SCAN": 536.15, "HSE06": 536.15, "PBEsol": 536.09}, "shifts": [{"from": "the substrate's own line", "eV": {"r²SCAN": 1.6, "HSE06": 1.61, "PBEsol": 1.45}, "initial-state_part_in_r²SCAN_eV": 0.69, "final-state_part_in_r²SCAN_eV": 0.91}], "in_r²SCAN": {"bader_charge_without_and_with_the_hole_e": [-1.3, -0.83], "correction_for_the_hole's_images_already_included_eV": 2.77}}, {"line": "Ga 2p3/2", "atom": "Ga6", "which_is": "surface Ga bonded to 4 O, and to N of the species", "atoms_like_it_with_itself": 2, "bond_lengths_ang": {"O": [1.84, 1.9, 1.95, 2.02], "species N": [2.02]}, "height_over_the_clean_face's_outermost_heavy_atom_ang": -1.0, "binding_energy_eV": {"r²SCAN": 1121.97, "HSE06": 1122.11, "PBEsol": 1121.75}, "shifts": [{"from": "the substrate's own line", "eV": {"r²SCAN": 0.26, "HSE06": 0.27, "PBEsol": 0.26}, "initial-state_part_in_r²SCAN_eV": 0.03, "final-state_part_in_r²SCAN_eV": 0.23}], "in_r²SCAN": {"bader_charge_without_and_with_the_hole_e": [1.87, 2.25], "range_of_the_like_atoms'_initial-state_shifts_from_this_one_eV": [0.0, 0.23], "correction_for_the_hole's_images_already_included_eV": 2.8}}], "agreement_of_the_functionals": {"shifts_whose_sign_they_agree_on": 6, "shifts_whose_sign_they_disagree_on": 0, "other_shifts_within_0.1_eV_of_zero_in_one_or_more": 1, "their_mean_span": "0.13 eV, or 21% of the shifts' mean size"}, "clean_face's_top_atoms'_binding_energies_in_r²SCAN_eV": ["O bonded to H, Ga and In, 2.7 Å deep: 535.99", "O bonded to H, Ga and In, 0.3 Å deep: 537.20", "Ga bonded to 4 O, 2.0 Å deep: 1121.90", "Ga bonded to 4 O, 2.5 Å deep: 1122.23", "In bonded to 5 O, 1.4 Å deep: 449.67", "O bonded to H and Ga, 0.0 Å deep: 536.09", "O bonded to H and Ga, 0.4 Å deep: 536.46", "O bonded to H and 2 Zn, 1.8 Å deep: 536.45", "O bonded to H, In and Zn, 0.5 Å deep: 535.83", "Ga bonded to 5 O, 1.8 Å deep: 1122.26"], "structure": {"about": "In Å, with z along the outward normal. The atoms with lines are numbered, and the rest of the species and the slab's nearest atoms follow.", "cell_ang": [[10.829, 0.0, 0.0], [0.318, 10.751, 0.0], [0.0, 0.0, 25.0]], "atoms": ["In1 0.00 0.00 0.00", "N2 1.31 1.62 0.77", "C3 0.46 -2.89 -0.01", "N4 -2.03 0.05 0.48", "O5 0.15 1.31 -1.62", "Ga6 2.03 1.85 -1.10", "N 1.29 -1.69 -0.26", "C 2.45 -1.74 0.63", "H 1.02 -3.80 -0.24", "H 0.15 -2.95 1.05", "H -0.42 -2.87 -0.64", "H 3.13 -0.92 0.38", "H 2.99 -2.68 0.47", "H 2.18 -1.68 1.69", "C 2.31 1.47 1.83", "C 0.45 2.78 1.10", "H 2.88 2.39 1.94", "H 1.83 1.25 2.79", "H 3.01 0.68 1.60", "H 1.06 3.68 1.20", "H -0.07 2.61 2.05", "H -0.28 2.96 0.32", "C -2.64 1.37 0.27", "C -2.48 -0.56 1.72", "H -3.73 1.26 0.17", "H -2.44 2.07 1.10", "H -2.27 1.82 -0.65", "H -2.22 0.03 2.62", "H -3.58 -0.65 1.71", "H -2.07 -1.56 1.83", "H 0.14 1.00 -2.54", "H -2.60 -0.90 -0.68", "O 1.91 3.57 -1.74", "O 2.69 0.33 -2.02", "O 3.93 2.10 -0.72", "H 5.04 -0.19 0.39", "Ga 1.93 -1.35 -2.33", "H -1.14 5.89 -0.92", "H 2.68 -5.30 0.40", "O -0.76 5.01 -0.83", "O 5.39 -0.32 -0.50", "O 0.06 -1.58 -2.70", "O 1.38 6.23 -2.69", "H -2.96 4.23 -1.14", "Zn 2.86 -4.34 -1.99", "O -2.85 -1.57 -1.42", "O 3.37 -5.20 -0.26", "O 3.42 -2.53 -2.16", "H 5.09 -4.23 -0.18", "Zn 3.91 3.86 -1.33", "O -3.50 4.07 -1.93", "O 0.68 1.10 -4.43", "Ga 4.59 0.75 -1.92", "Ga 0.52 4.70 -2.11"]}, "run_times": ["the ground state of a slab in VASP, in PBEsol and then r²SCAN and then HSE06, with its answer to a field (133 atoms): 2,631 s on 16 vCPUs (AMD EPYC).", "a core hole of a slab in VASP, in PBEsol and then r²SCAN and then HSE06, 6 runs (133 atoms): 957 to 1,584 s each on 16 vCPUs (AMD EPYC, Intel Xeon)."]}